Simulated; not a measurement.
{"formula": "Sr3UO2(TeO3)4", "space_group": "C2/c", "property": "elastic stiffness", "method": {"name": "r²SCAN, from the stresses under strains of about 1% with the atoms relaxed, at 0 K", "program": "dft", "known_error": "In our tests of r²SCAN on semiconductors and insulators without moments, the bulk modulus was typically 6% from the measured one (167 crystals), and the shear modulus 4%, mostly too high (57)."}, "notes": ["The constants are the independent ones, in Voigt's notation, with x along a and y in the plane of a and b.", "The first three moduli are a polycrystal's, as Hill's means of Reuss's and Voigt's bounds, and they give the sound speeds and the Debye temperature. The hydrostatic bulk modulus is a single crystal's, in the limit of zero pressure. The minimum conductivity is Cahill's estimate of what vibrations alone would carry in the same solid fully disordered, at high temperature, and isn't the crystal's.", "An elastically stable crystal can still have unstable vibrations.", "The values leave out spin–orbit coupling.", "The remaining notes are on the crystal's structure and ground state.", "Where empty 5f levels set the gap, that in r²SCAN can be far narrower than a hybrid functional's, and we haven't tested it against measurement.", "With spin–orbit coupling a gap in r²SCAN is usually too narrow, so it needn't be nearer the real one than the gap without."], "caution": "The crystal's structure or ground state is in some doubt; see the notes after the results.", "structure": {"cell": {"a": 20.728, "b": 5.677, "c": 13.18, "beta": 93.81}, "sites": [["Sr", "4e", 0, 0.7205, 0.25], ["Sr", "8f", 0.0602, 0.2319, 0.057], ["U", "4c", 0.25, 0.25, 0], ["Te", "8f", 0.1009, 0.2759, 0.3708], ["Te", "8f", 0.1735, 0.2894, 0.6624], ["O", "8f", 0.0407, 0.4933, 0.4136], ["O", "8f", 0.0445, 0.0202, 0.3838], ["O", "8f", 0.0883, 0.3653, 0.2341], ["O", "8f", 0.0917, 0.169, 0.6343], ["O", "8f", 0.1699, 0.4752, 0.0592], ["O", "8f", 0.1929, 0.1562, 0.8965], ["O", "8f", 0.2172, 0.0517, 0.5938]], "relaxed_in": "r²SCAN", "starting_structure": "a measured one from the Crystallography Open Database"}, "values": {"bulk_modulus_GPa": 33.3, "shear_modulus_GPa": 22.8, "young_modulus_GPa": 55.7, "poisson_ratio": 0.22, "elastically_stable": true, "elastic_constants_GPa": {"C11": 55.5, "C12": 22.8, "C13": 11.3, "C22": 88.8, "C23": 27.0, "C33": 68.9, "C44": 25.6, "C55": 17.2, "C66": 27.7, "C15": -12.7, "C25": -4.5, "C35": -6.3, "C46": -3.0}, "density_g_per_cm3": 5.3, "hydrostatic_bulk_modulus_GPa": 29.4, "bulk_modulus_bounds_GPa": [29.4, 37.3], "shear_modulus_bounds_GPa": [21.4, 24.2], "universal_anisotropy_index": 0.94, "bulk_over_shear_modulus": 1.46, "young_moduli_along_x_y_z_GPa": [41.8, 71.7, 59.2], "linear_compressibilities_along_x_y_z_per_TPa": [18.3, 3.96, 11.7], "longitudinal_sound_speed_km_per_s": 3.47, "transverse_sound_speed_km_per_s": 2.07, "mean_sound_speed_km_per_s": 2.29, "debye_temperature_K": 263, "minimum_lattice_thermal_conductivity_W_per_m_K": 0.63}, "ground_state": {"method": "r²SCAN", "program": "dft", "energy_above_hull_meV_per_atom": 0, "magnetic_order": "none"}, "notes_on_the_results": {"notes": ["The remaining notes are on the crystal's structure and ground state.", "The ground state's band edges weren't searched for again with spin–orbit coupling, so its gap with that may be too wide."]}, "run_times": {"this_property": ["r²SCAN relaxation in a fixed cell for the elastic constants, 9 runs (44 atoms, 30 k-points): from 60 s (6 steps) to 2.0 min (7 steps) on 16 vCPUs (Intel Xeon), summing to 13 min."]}}